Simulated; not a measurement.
{"material": "Ru(0001) on TaC(110) (rock salt structure)", "family": "metal films on conducting carbides and nitrides", "design": {"metal": "Ru(0001)", "substrate": "TaC(110)"}, "interface": "Ru(0001) on TaC(110) (rock salt structure)", "metal_structure": "hcp", "model": "A clean film on a clean face, at 0 K. It is strained to a common cell with at least six of its atoms to a layer, and never to a smaller one or a multiple of that, even where the two lattices match, so it usually meets the face at many different sites. The work of adhesion is the work to part them, or twice the metal's surface energy if that is less. The contact angle follows from it by the Young–Dupré equation.", "method": "r²SCAN+rVV10 with PAW at 450 eV, in the DFT code. The learned potential PET-MAD searched for the face's reconstruction and the film's placing, and DFT relaxed the lowest that it found, with the ceramic's lower half held and the film's outer layers rigid. There is no dipole correction. Each material's crystal and surface energy, and an insulator's band edges, were calculated once beforehand, and aren't among this design's timed runs.", "check_against_measurements": {"summary": "The work of adhesion was compared with published wetting, mostly read at second hand (Samsonov 1980, Xiao 1996, Nicholas 1998, Frage 2002, and others). Nearly all is of liquid drops, whose works were divided by 0.78, the median ratio of the liquids' measured tensions to the calculated surface energies. Only six pairs on these crystals were scored, too few for a verdict. Changes between Ag, Cu, Co and Ni on TiN were 0.89 J/m² off, against 1.68 for predicting none. The one change of substrate was 2.7 J/m² off, against a single doubtful angle for Co on ZrN, so the least change is supported only for a change of metal. On TiN and TiC, Ag, Cu, Co and Sn came out 0.5 to 1.2 J/m² too high. Pairs that reacted in the laboratory or were disputed were left out, though some are allowed here, such as Co on TiC. The angle was not scored, and the height is unchecked. Those six are all on the rock salt structure. Two that were found later, Cu on Mo₂C and Ag on Ti₂SnC, were missed by 0.1 and 0.2 J/m². The second was calculated to wet fully, so its value is just twice silver's surface energy. The other structures are unchecked, as are films of Sb, Bi and compounds.", "properties": {"work of adhesion": {"bar": "missed, with an error in a change of 1.30 J/m² where at most 0.45 was allowed, on 4 independent changes where 8 were needed", "least_change_taken_as_resolved": "1.5 J/m²"}}}, "work_of_adhesion_J_per_m2": 5.15, "work_to_part_J_per_m2": 5.15, "work_to_part_before_sides_relax_J_per_m2": 6.89, "work_to_part_by_PET_MAD_J_per_m2": 4.53, "given_back_as_sides_relax_J_per_m2": {"film": 1.44, "ceramic": 0.3}, "contact_angle_degrees": 54, "metal_surface_energy_J_per_m2": 3.24, "ceramic_surface_energy_mean_of_both_faces_J_per_m2": 3.75, "first_layer_above_highest_ceramic_atom_angstrom": 2.04, "first_layer_to_nearest_ceramic_atom": {"Ru–C": {"least_angstrom": 1.96, "mean_angstrom": 2.72, "film_atoms": 14, "film_atoms_near_the_least": 7, "near_means_within_angstrom": 0.35}, "Ru–Ta": {"least_angstrom": 2.54, "mean_angstrom": 2.81, "film_atoms": 14, "film_atoms_near_the_least": 7, "near_means_within_angstrom": 0.35}}, "in_the_top_angstrom_of_a_cell_of_the_bare_face": "1 C and 1 Ta", "area_angstrom2": 84.2, "film_principal_strains": [0.0015, -0.046], "angle_as_laid_between_film_shortest_in_plane_bond_and_face_shortest_repeat_degrees": 0.0, "k_mesh": [6, 2, 1], "structure_relaxed_by_PET_MAD": {"cell_angstrom": [[0.0, 4.454, 0.0], [-18.898, 0.0, 0.0], [0.0, 0.0, 27.694]], "elements": ["C", "C", "C", "C", "C", "C", "Ta", "Ta", "Ta", "Ta", "Ta", "Ta", "C", "C", "C", "C", "C", "C", "Ta", "Ta", "Ta", "Ta", "Ta", "Ta", "C", "C", "C", "C", "C", "C", "Ta", "Ta", "Ta", "Ta", "Ta", "Ta", "C", "C", "C", "C", "C", "C", "Ta", "Ta", "Ta", "Ta", "Ta", "Ta", "C", "C", "C", "C", "C", "C", "Ta", "Ta", "Ta", "Ta", "Ta", "Ta", "C", "C", "C", "C", "C", "C", "Ta", "Ta", "Ta", "Ta", "Ta", "Ta", "Ru", "Ru", "Ru", "Ru", "Ru", "Ru", "Ru", "Ru", "Ru", "Ru", "Ru", "Ru", "Ru", "Ru", "Ru", "Ru", "Ru", "Ru", "Ru", "Ru", "Ru", "Ru", "Ru", "Ru", "Ru", "Ru", "Ru", "Ru", "Ru", "Ru", "Ru", "Ru", "Ru", "Ru", "Ru", "Ru", "Ru", "Ru", "Ru", "Ru", "Ru", "Ru", "Ru", "Ru", "Ru", "Ru", "Ru", "Ru", "Ru", "Ru", "Ru", "Ru", "Ru", "Ru", "Ru", "Ru"], "positions_angstrom": [[-15.748, 2.229, 5.5], [-12.598, 2.229, 5.5], [-9.448, 2.229, 5.5], [-6.299, 2.229, 5.5], [-3.149, 2.229, 5.5], [-18.897, 2.229, 5.5], [-15.748, 0.002, 5.688], [-12.598, 0.002, 5.688], [-9.448, 0.002, 5.688], [-6.299, 0.002, 5.688], [-3.149, 0.002, 5.688], [-18.897, 0.002, 5.688], [-14.173, 0.002, 7.068], [-11.023, 0.002, 7.068], [-7.874, 0.002, 7.068], [-4.724, 0.002, 7.068], [-1.574, 0.002, 7.068], [-17.323, 0.002, 7.068], [-14.173, 2.229, 6.974], [-11.023, 2.229, 6.974], [-7.874, 2.229, 6.974], [-4.724, 2.229, 6.974], [-1.574, 2.229, 6.974], [-17.322, 2.229, 6.974], [-15.748, 2.227, 8.652], [-12.599, 2.227, 8.652], [-9.449, 2.227, 8.652], [-6.299, 2.227, 8.652], [-3.15, 2.227, 8.652], [0.0, 2.227, 8.652], [-15.748, 0.0, 8.652], [-12.599, 0.0, 8.652], [-9.449, 0.0, 8.652], [-6.299, 0.0, 8.652], [-3.15, 0.0, 8.652], [0.0, 0.0, 8.652], [-14.168, 0.004, 10.223], [-11.041, 0.003, 10.243], [-7.903, 0.003, 10.234], [-4.699, 0.003, 10.232], [-1.559, 0.005, 10.243], [-17.33, 0.004, 10.223], [-14.164, 2.232, 10.195], [-11.015, 2.231, 10.234], [-7.886, 2.231, 10.24], [-4.711, 2.231, 10.24], [-1.581, 2.233, 10.235], [-17.331, 2.232, 10.195], [-15.749, 2.229, 11.788], [-12.594, 2.228, 11.84], [-9.456, 2.228, 11.885], [-6.301, 2.229, 11.849], [-3.145, 2.23, 11.884], [-18.905, 2.231, 11.841], [-15.749, 0.001, 11.77], [-12.583, -0.0, 11.831], [-9.441, 0.0, 11.828], [-6.3, 0.001, 11.761], [-3.161, 0.003, 11.822], [-18.918, 0.003, 11.832], [-14.246, 0.003, 13.306], [-11.162, -0.0, 13.41], [-7.866, 0.0, 13.291], [-4.732, 0.001, 13.289], [-1.434, 0.005, 13.414], [-17.252, 0.003, 13.307], [-14.202, 2.232, 13.289], [-11.039, 2.227, 13.372], [-7.86, 2.229, 13.368], [-4.74, 2.231, 13.367], [-1.564, 2.233, 13.371], [-17.298, 2.233, 13.287], [-18.509, 4.467, 14.889], [-17.099, 6.691, 15.82], [-21.146, 4.46, 15.231], [-19.759, 6.688, 15.874], [-23.838, 4.457, 15.248], [-22.47, 6.682, 15.847], [-26.546, 4.457, 15.249], [-25.195, 6.68, 15.818], [-29.241, 4.463, 15.227], [-27.919, 6.684, 15.847], [-31.874, 4.47, 14.88], [-30.628, 6.691, 15.875], [-34.645, 4.464, 14.808], [-33.283, 6.691, 15.823], [-19.781, 4.49, 17.452], [-18.41, 6.72, 18.014], [-22.506, 4.511, 17.562], [-21.121, 6.732, 18.018], [-25.192, 4.516, 17.562], [-23.838, 6.74, 18.01], [-27.879, 4.511, 17.559], [-26.547, 6.74, 18.01], [-30.604, 4.49, 17.447], [-29.265, 6.732, 18.018], [-33.292, 4.478, 17.35], [-31.973, 6.72, 18.017], [-17.092, 4.477, 17.34], [-34.642, 6.714, 17.986], [-18.443, 3.745, 20.066], [-17.093, 5.972, 20.066], [-21.143, 3.745, 20.066], [-19.793, 5.972, 20.066], [-23.842, 3.745, 20.066], [-22.492, 5.972, 20.066], [-26.542, 3.745, 20.066], [-25.192, 5.972, 20.066], [-29.242, 3.745, 20.066], [-27.892, 5.972, 20.066], [-31.942, 3.745, 20.066], [-30.592, 5.972, 20.066], [-34.641, 3.745, 20.066], [-33.291, 5.972, 20.066], [-19.793, 4.488, 22.194], [-18.443, 6.715, 22.194], [-22.492, 4.488, 22.194], [-21.143, 6.715, 22.194], [-25.192, 4.488, 22.194], [-23.842, 6.715, 22.194], [-27.892, 4.488, 22.194], [-26.542, 6.715, 22.194], [-30.592, 4.488, 22.194], [-29.242, 6.715, 22.194], [-33.291, 4.488, 22.194], [-31.941, 6.715, 22.194], [-17.093, 4.488, 22.194], [-34.641, 6.715, 22.194]]}, "structure_relaxed_by_DFT": {"cell_angstrom": [[0.0, 4.454, 0.0], [-18.898, 0.0, 0.0], [0.0, 0.0, 27.694]], "elements": ["C", "C", "C", "C", "C", "C", "Ta", "Ta", "Ta", "Ta", "Ta", "Ta", "C", "C", "C", "C", "C", "C", "Ta", "Ta", "Ta", "Ta", "Ta", "Ta", "C", "C", "C", "C", "C", "C", "Ta", "Ta", "Ta", "Ta", "Ta", "Ta", "C", "C", "C", "C", "C", "C", "Ta", "Ta", "Ta", "Ta", "Ta", "Ta", "C", "C", "C", "C", "C", "C", "Ta", "Ta", "Ta", "Ta", "Ta", "Ta", "C", "C", "C", "C", "C", "C", "Ta", "Ta", "Ta", "Ta", "Ta", "Ta", "Ru", "Ru", "Ru", "Ru", "Ru", "Ru", "Ru", "Ru", "Ru", "Ru", "Ru", "Ru", "Ru", "Ru", "Ru", "Ru", "Ru", "Ru", "Ru", "Ru", "Ru", "Ru", "Ru", "Ru", "Ru", "Ru", "Ru", "Ru", "Ru", "Ru", "Ru", "Ru", "Ru", "Ru", "Ru", "Ru", "Ru", "Ru", "Ru", "Ru", "Ru", "Ru", "Ru", "Ru", "Ru", "Ru", "Ru", "Ru", "Ru", "Ru", "Ru", "Ru", "Ru", "Ru", "Ru", "Ru"], "positions_angstrom": [[-15.748, 2.229, 5.5], [-12.598, 2.229, 5.5], [-9.448, 2.229, 5.5], [-6.299, 2.229, 5.5], [-3.149, 2.229, 5.5], [-18.897, 2.229, 5.5], [-15.748, 0.002, 5.688], [-12.598, 0.002, 5.688], [-9.448, 0.002, 5.688], [-6.299, 0.002, 5.688], [-3.149, 0.002, 5.688], [-18.897, 0.002, 5.688], [-14.173, 0.002, 7.068], [-11.023, 0.002, 7.068], [-7.874, 0.002, 7.068], [-4.724, 0.002, 7.068], [-1.574, 0.002, 7.068], [-17.323, 0.002, 7.068], [-14.173, 2.229, 6.974], [-11.023, 2.229, 6.974], [-7.874, 2.229, 6.974], [-4.724, 2.229, 6.974], [-1.574, 2.229, 6.974], [-17.322, 2.229, 6.974], [-15.748, 2.227, 8.652], [-12.599, 2.227, 8.652], [-9.449, 2.227, 8.652], [-6.299, 2.227, 8.652], [-3.15, 2.227, 8.652], [0.0, 2.227, 8.652], [-15.748, 0.0, 8.652], [-12.599, 0.0, 8.652], [-9.449, 0.0, 8.652], [-6.299, 0.0, 8.652], [-3.15, 0.0, 8.652], [0.0, 0.0, 8.652], [-14.171, 0.005, 10.226], [-11.033, 0.002, 10.231], [-7.895, -0.001, 10.227], [-4.703, -0.001, 10.228], [-1.564, 0.002, 10.231], [-17.324, 0.004, 10.226], [-14.181, 2.232, 10.214], [-11.038, 2.23, 10.257], [-7.89, 2.227, 10.258], [-4.71, 2.227, 10.258], [-1.561, 2.229, 10.256], [-17.316, 2.232, 10.215], [-15.748, 2.227, 11.81], [-12.606, 2.227, 11.837], [-9.452, 2.226, 11.848], [-6.299, 2.226, 11.827], [-3.147, 2.226, 11.848], [-18.891, 2.226, 11.837], [-15.747, -0.001, 11.774], [-12.578, -0.001, 11.817], [-9.44, -0.001, 11.844], [-6.299, -0.001, 11.806], [-3.158, -0.001, 11.844], [-18.916, -0.002, 11.819], [-14.238, 0.001, 13.347], [-11.146, -0.002, 13.394], [-7.863, -0.002, 13.282], [-4.735, -0.002, 13.282], [-1.453, -0.003, 13.392], [-17.256, 0.001, 13.347], [-14.19, 2.227, 13.302], [-11.019, 2.224, 13.338], [-7.861, 2.224, 13.338], [-4.737, 2.224, 13.338], [-1.58, 2.223, 13.338], [-17.307, 2.227, 13.302], [-18.521, 4.471, 14.898], [-17.086, 6.678, 15.836], [-21.152, 4.465, 15.191], [-19.744, 6.689, 15.832], [-23.82, 4.456, 15.237], [-22.452, 6.676, 15.794], [-26.568, 4.456, 15.236], [-25.194, 6.67, 15.764], [-29.236, 4.465, 15.189], [-27.936, 6.676, 15.794], [-31.866, 4.47, 14.895], [-30.644, 6.689, 15.832], [-34.644, 4.461, 14.801], [-33.302, 6.678, 15.837], [-19.814, 4.47, 17.493], [-18.416, 6.711, 17.987], [-22.515, 4.489, 17.568], [-21.112, 6.721, 17.979], [-25.194, 4.493, 17.562], [-23.842, 6.728, 17.965], [-27.872, 4.489, 17.567], [-26.545, 6.728, 17.965], [-30.574, 4.47, 17.492], [-29.276, 6.721, 17.979], [-33.289, 4.456, 17.436], [-31.971, 6.711, 17.987], [-17.099, 4.456, 17.435], [-34.643, 6.708, 17.984], [-18.444, 3.737, 19.997], [-17.095, 5.964, 19.997], [-21.144, 3.737, 19.997], [-19.794, 5.964, 19.997], [-23.844, 3.737, 19.997], [-22.494, 5.964, 19.997], [-26.544, 3.737, 19.997], [-25.194, 5.964, 19.997], [-29.243, 3.737, 19.997], [-27.893, 5.964, 19.997], [-31.943, 3.737, 19.997], [-30.593, 5.964, 19.997], [-34.643, 3.737, 19.997], [-33.293, 5.964, 19.997], [-19.794, 4.479, 22.125], [-18.444, 6.706, 22.125], [-22.494, 4.479, 22.125], [-21.144, 6.706, 22.125], [-25.194, 4.479, 22.125], [-23.844, 6.706, 22.125], [-27.893, 4.479, 22.125], [-26.544, 6.706, 22.125], [-30.593, 4.479, 22.125], [-29.243, 6.706, 22.125], [-33.293, 4.479, 22.125], [-31.943, 6.706, 22.125], [-17.095, 4.479, 22.125], [-34.643, 6.706, 22.125]]}, "run_times": ["search of a film's placings with PET-MAD (128 atoms): 121 s on 16 vCPUs (Intel Xeon).", "r²SCAN+rVV10 relaxation of a slab, 6 runs (56 to 128 atoms): 63 to 1,360 s each on 16 vCPUs (AMD EPYC, Intel Xeon)."]}